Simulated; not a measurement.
{"formula": "MgV4Ru5", "space_group": "P4/mmm", "property": "plasma frequency and Fermi velocity", "method": {"name": "r²SCAN", "program": "The DFT code and BoltzTraP2 26.3.1", "known_error": "In our tests on 28 metals, its plasma frequencies missed the measured ones by 13% in the median and were mostly too high, most of all in the magnets Fe and FeSn, at 1.7 and 2.6 times the measured."}, "notes": ["BoltzTraP2 interpolated the bands from 952 irreducible k-points. The sums over the Fermi surface are at 300 K, without spin–orbit coupling. The plasma frequency is Drude's, unscreened. All electrons are taken to have one mean free path λ, which isn't calculated. Correlations that make electrons heavier are left out.", "These are the figures of the magnetic order that is given, and can change much with that order."], "caution": "The crystal's structure or ground state is in some doubt; see the notes after the results.", "values": {"plasma_frequency_eV": 3.66, "rms_fermi_velocity_1e5_m_per_s": 3.07, "resistivity_times_mean_free_path_1e-16_ohm_m2": 13.4, "lowest_plasma_frequency_eV": 1.59, "highest_plasma_frequency_eV": 4.33, "resistivity_times_mean_free_path_along_best_axis_1e-16_ohm_m2": 9.44, "resistivity_times_mean_free_path_along_worst_axis_1e-16_ohm_m2": 77.3, "spin_polarisation_of_current_percent": 12}, "structure": {"cell": {"a": 2.994, "c": 15.288}, "sites": [["Mg", "1a", 0, 0, 0], ["V", "2g", 0, 0, 0.2006], ["V", "2g", 0, 0, 0.4011], ["Ru", "1d", 0.5, 0.5, 0.5], ["Ru", "2h", 0.5, 0.5, 0.1159], ["Ru", "2h", 0.5, 0.5, 0.3067]], "relaxed_in": "r²SCAN", "starting_structure": "a calculated one from the Alexandria database"}, "ground_state": {"method": "r²SCAN", "program": "dft", "energy_above_hull_meV_per_atom": 7, "magnetic_order": "ferromagnetic", "kind_of_order_is_decided_in_this_method": false}, "notes_on_the_results": {"notes": ["The plasma frequency is 4.33 eV in the ab plane and 1.59 along c, with a root mean square of 3.66.", "The resistivity times λ is 9.44 × 10⁻¹⁶ Ω m² in the ab plane and 77.3 along c, with a harmonic mean of 13.4.", "The mean plasma frequency is 2.74 eV for the majority spin and 2.42 eV for the minority spin, which add in squares. In these sums the two spins have 0.59 and 0.15 states per eV and atom, with root-mean-square velocities of 2.59 and 4.47 × 10⁵ m/s. With one relaxation time, the current's spin polarisation is 12%, in favour of the majority spin.", "The remaining notes are on the crystal's structure and ground state.", "The magnetic order is undecided, since the lowest states are too close to rank with confidence. DFT often gives a metal weak moments that the real one lacks, so this one's may not be real."]}, "run_times": {"this_property": ["r²SCAN single point with band energies, 8 runs (10 atoms, 676 k-points, spin-polarised): from 17 s (bands at 70 k-points) to 36 s (bands at 476 k-points) on 16 vCPUs (AMD EPYC), summing to 3.7 min.", "BoltzTraP2, band interpolation and Boltzmann transport, 4 runs (10 atoms, 23 bands): from 7 s (70 irreducible k-points) to 19 s (952 irreducible k-points) on 4 vCPUs (AMD EPYC), summing to 48 s.", "Together these used 63 vCPU-minutes."]}}